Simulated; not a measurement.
{"formula": "Cu2SiTe3", "space_group": "Cc", "property": "surface energy and band edges", "of": {"face": "(0 0 1)", "terminations": ["3 Te, with Si at 0.76 Å beneath it as cut", "2 Cu, with Si at 0.12 Å beneath it as cut"]}, "method": {"name": "r²SCAN+rVV10 on a slab", "program": "dft"}, "notes": ["The cut breaks 4.4 Cu–Te (2.53 to 2.55 Å) and 2.2 Si–Te (2.63 Å) bonds per nm², for the two new faces together.", "The slab's two sides differ, so its energy and stress are their means, and any pair of numbers is in the order of the terminations.", "The slab is bare and stoichiometric. A learned potential (PET-OMat) chose its cut.", "The values leave out spin–orbit coupling.", "The remaining notes are on the crystal's structure and ground state.", "The ground state's two gaps alone don't show whether spin–orbit coupling has inverted the bands.", "r²SCAN+rVV10 puts Cu's and Ag's filled d levels too high, so such a compound's gap is typically 0.6 to 1.1 eV too narrow, and can close.", "With spin–orbit coupling a gap in r²SCAN+rVV10 is usually too narrow, unless the bands are inverted, so it needn't be nearer the real one than the gap without."], "caution": "Some of these results are doubtful; see the notes after them.", "values": {"mean_surface_energy_J_per_m2": null, "ionisation_energy_eV": null, "electron_affinity_eV": null}, "structure": {"cell": {"a": 7.191, "b": 12.532, "c": 7.208, "beta": 108.97}, "sites": [["Cu", "4a", 0, 0.0851, 0], ["Cu", "4a", 0.0127, 0.2534, 0.5045], ["Si", "4a", 0.0219, 0.415, 0.0201], ["Te", "4a", 0.3799, 0.084, 0.1345], ["Te", "4a", 0.3858, 0.2481, 0.6329], ["Te", "4a", 0.391, 0.4151, 0.1265]], "relaxed_in": "r²SCAN+rVV10", "starting_structure": "a calculated one from the Materials Project", "slab": {"atoms": 36, "thickness_A": 20.4, "surface_cell": {"a": 7.19, "b": 7.22, "gamma": 119.8}}}, "ground_state": {"method": "r²SCAN+rVV10", "program": "dft", "energy_above_hull_meV_per_atom": 21, "magnetic_order": "none"}, "notes_on_the_results": {"notes": ["As cut, the slab has an electric field inside, from a polar cut or from charge that passes between its sides, and it wasn't relaxed. Another termination of this face needn't have one. Such a field tilts a slab's levels, and makes its energy depend on its thickness. So its figures are unreliable, and none is given as a value.", "The remaining notes are on the crystal's structure and ground state.", "Only estimates put some other structures of this formula higher, so one may still be lower. They rest on stored DFT results in the DFT code's r²SCAN, shifted by a fit to the scale of the DFT code's r²SCAN+rVV10. Only the shift depends on structures that a learned potential relaxed."], "on_the_method": {"known_error": "None applies, since it gives no value."}}, "run_times": {"this_property": ["The learned potential PET-OMat, first guess at the structure, which DFT may not use (12 atoms): 11 s on 4 vCPUs (AMD EPYC).", "The learned potential PET-OMat, screening and relaxations of candidate slabs, 5 runs (at most 128 atoms): from 68 s (1 face) to 6.2 min (15 faces) on 16 vCPUs (AMD EPYC), summing to 12 min.", "r²SCAN+rVV10 single point, 8 runs: from 26 s (12 atoms, 80 k-points) to 12 min (12 atoms, 704 k-points) on 4 vCPUs, summing to 28 min.", "r²SCAN+rVV10 single point, 25 runs: from 15 s (24 atoms, 9 k-points, cell with vacuum) to 9.6 min (120 atoms, 24 k-points, cell with vacuum) on 16 vCPUs, summing to 54 min.", "r²SCAN+rVV10 single point, 2 runs (cell with vacuum): 5 s (72 atoms, 8 k-points) and 6 s (36 atoms, 48 k-points) on one H100 GPU.", "r²SCAN+rVV10 single point, 5 runs: from 51 s (24 atoms, 48 k-points) to 1.8 min (12 atoms, 640 k-points) on 4 vCPUs, summing to 6.0 min.", "r²SCAN+rVV10 relaxation in a fixed cell (24 atoms, 16 k-points, cell with vacuum, 5 steps): 1.7 min on 4 vCPUs (AMD EPYC 9R45).", "r²SCAN+rVV10 relaxation in a fixed cell, 12 runs (cell with vacuum): from 39 s (24 atoms, 12 k-points, 6 steps) to 12 min (120 atoms, 12 k-points, 8 steps) on 16 vCPUs, summing to 35 min.", "r²SCAN+rVV10 single point with band energies, 3 runs (36 atoms, bands at 20 k-points, cell with vacuum): from 51 s (16 k-points) to 2.6 min (56 k-points) on 16 vCPUs (AMD EPYC), summing to 4.5 min.", "r²SCAN+rVV10 single point with band energies, 2 runs (12 atoms, bands at 1 k-point): 16 s (4×4×4 k-mesh) and 19 s (60 k-points) on 4 vCPUs (AMD EPYC).", "HSE06 single point with band energies (12 atoms, 60 k-points, bands at 4 k-points): 56 s on 16 vCPUs (AMD EPYC).", "HSE06 single point (12 atoms, 60 k-points): 3.5 min on 16 vCPUs (AMD EPYC).", "HSE06 single point, 5 runs (cell with vacuum): from 75 s (24 atoms, 9 k-points) to 17 min (72 atoms, 6 k-points) on 16 vCPUs (AMD EPYC), summing to 26 min.", "Together these used 38 vCPU-hours and 11 s of an H100.", "These runs were for 9 cuts of its faces together."]}}